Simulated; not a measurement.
{"formula": "SrB2Se6", "space_group": "Cmc2_1", "property": "Pockels effect", "method": {"name": "r²SCAN perturbation theory for χ⁽²⁾, the Raman tensors and the Born charges, and r²SCAN+rVV10 finite displacements for the vibrations at Γ, in a clamped cell at 0 K and at low optical frequency", "program": "The DFT code, with our own scripts for combining those by Veithen, Gonze and Ghosez's formula", "known_error": "In our tests on ten bulk crystals with gaps over 1.5 eV in r²SCAN, a main entry was typically 16% from the measured one and 0.6 to 1.3 times it, but three or four times off against films of AlN and GaN, and other entries were rougher."}, "notes": ["r is in Voigt's notation, with x, y and z along a, b and c. Symmetry gives the entries that aren't listed, and all change sign in the inverted crystal.", "Each largest value is over all polarisations of the light and directions of the field. The field's sense, which isn't given, is the one that makes r positive, and its parts' signs follow that.", "A field E changes the refractive index n by −n³rE/2.", "A direction in square brackets is a lattice vector's.", "The remaining notes are on the crystal's structure and ground state.", "The gap in r²SCAN+rVV10 is typically 20 to 30% too narrow, by our tests."], "caution": "The crystal's structure or ground state is in some doubt; see the notes after the results.", "values": {"largest_r_pm_per_V": 1.94, "largest_n3r_pm_per_V": 26.6, "largest_n3r_over_the_permittivity_along_the_field_pm_per_V": 2.48, "of_the_largest_r": {"light_polarised": "at θ = 44° from z and φ = 0° from x", "field": "at θ = 77° from z and φ = 0° from x", "electrons_part_pm_per_V": 0.88, "ions_part_pm_per_V": 1.07, "clamped_permittivity_along_the_field": 11.0, "vibrations_that_give_most": [{"frequency_cm-1": 57, "part_pm_per_V": 1.11, "kinetic_energy": "53% on Sr and 46% on Se"}, {"frequency_cm-1": 103, "part_pm_per_V": -0.31, "kinetic_energy": "91% on Se"}]}, "of_the_largest_n3r_over_the_permittivity": {"light_polarised": "along [101]", "field": "at θ = 60° from z and φ = 0° from x", "refractive_index": 2.408, "r_pm_per_V": 1.79, "electrons_part_pm_per_V": 0.96, "ions_part_pm_per_V": 0.83, "clamped_permittivity_along_the_field": 10.1, "vibrations_that_give_most": [{"frequency_cm-1": 57, "part_pm_per_V": 0.97, "kinetic_energy": "53% on Sr and 46% on Se"}, {"frequency_cm-1": 103, "part_pm_per_V": -0.27, "kinetic_energy": "91% on Se"}]}, "r_pm_per_V": {"r51": 1.9, "r23": 0.92, "r33": 0.79, "r42": 0.48, "r13": 0.02}, "electrons_parts_pm_per_V": {"r51": 0.75, "r23": 0.26, "r33": 0.79, "r42": 0.29, "r13": 0.54}, "ions_parts_pm_per_V": {"r51": 1.15, "r23": 0.66, "r33": 0.0, "r42": 0.19, "r13": -0.52}, "refractive_indices_for_light_polarised": {"along a": 2.594, "along b": 2.317, "along c": 2.205}}, "structure": {"cell": {"a": 12.31, "b": 6.878, "c": 10.429}, "sites": [["Sr", "4a", 0, 0.2133, 0], ["B", "8b", 0.1074, 0.2818, 0.4418], ["Se", "4a", 0, 0.1561, 0.3109], ["Se", "4a", 0, 0.3477, 0.5905], ["Se", "8b", 0.1776, 0.4858, 0.8547], ["Se", "8b", 0.2071, 0.0924, 0.531]], "relaxed_in": "r²SCAN+rVV10", "starting_structure": "a guess, made by putting other elements into another crystal's structure, and relaxing or resizing it with learned potentials"}, "ground_state": {"method": "r²SCAN+rVV10", "program": "dft", "energy_above_hull_meV_per_atom": 17, "magnetic_order": "none"}, "notes_on_the_results": {"notes": ["The electrons' response keeps r²SCAN's own gap, which is about 2.0 eV on its k-mesh, though a mesh can miss the band edges. The cell is clamped, as above its acoustic resonances, so the part that a piezoelectric strain adds is left out.", "The product n³r is largest for about the same light and field as r.", "The remaining notes are on the crystal's structure and ground state.", "Learned potentials relaxed some other structures of this formula and put them higher, and DFT didn't calculate them, so one may still be lower."]}, "run_times": {"this_property": ["r²SCAN DFPT Raman tensors and χ⁽²⁾ with their ground state (18 atoms, 48 k-points, further k-points of its own for the field's response): 5.9 min on 16 vCPUs (Intel Xeon).", "r²SCAN+rVV10 finite-difference Γ-point phonons with their ground state (18 atoms, 48 k-points): 7.1 min on 16 vCPUs (Intel Xeon).", "r²SCAN DFPT permittivity and Born charges with their ground state (18 atoms, 48 k-points, further k-points of its own for the field's response): 32 s on 16 vCPUs (AMD EPYC).", "Together these used 3.6 vCPU-hours."]}}